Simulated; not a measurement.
{"formula": "Ba2GaGeP", "space_group": "P2_1/m", "property": "spin–orbit splittings at the band edges", "method": {"name": "r²SCAN with spin–orbit coupling", "program": "dft", "known_error": "In our tests on 11 semiconductors with no atom heavier than tellurium, r²SCAN's split-off energies were typically 5% under the measured ones (in Carrier and Wei, arXiv:cond-mat/0403409), while its gaps are usually too narrow, and its spin splittings have had only one test against measurement (Sakano et al., arXiv:1205.3005)."}, "notes": ["The bands, and so the gap, were made self-consistent with spin–orbit coupling, with no atom moved.", "The crystal has an inversion, which with time reversal keeps every level twofold, so no band's spins are split.", "Coordinates of k are in the reciprocal axes of the conventional cell."], "caution": "The crystal's structure or ground state is in some doubt; see the notes after the results.", "values": {"r²SCAN_gap_without_the_coupling_eV": 0.14, "r²SCAN_gap_with_the_coupling_eV": 0.14, "valence_top_at": "Γ", "conduction_bottom_at": "near k = (0.38, 0.44, −0.31)", "valence_spin_splitting_meV": 0, "valence_spin_splitting_coefficient_α_eV_Å": 0, "conduction_spin_splitting_meV": 0, "conduction_spin_splitting_coefficient_α_eV_Å": 0}, "structure": {"cell": {"a": 7.797, "b": 4.361, "c": 9.863, "beta": 107.28}, "sites": [["Ba", "2e", 0.1976, 0.25, 0.4078], ["Ba", "2e", 0.2322, 0.25, 0.9582], ["Ga", "2e", 0.5163, 0.25, 0.7392], ["Ge", "2e", 0.6599, 0.25, 0.2991], ["P", "2e", 0.8231, 0.25, 0.8245]], "relaxed_in": "r²SCAN+rVV10", "starting_structure": "a calculated one, made by putting other elements into a structure from the Materials Project or the Crystallography Open Database and relaxing it with the learned potential PET-OMat"}, "ground_state": {"method": "r²SCAN+rVV10", "program": "dft", "energy_above_hull_meV_per_atom": 49, "magnetic_order": "none"}, "notes_on_the_results": {"notes": ["Without the coupling, neither edge is a threefold level that lies clear of the other bands, so no split-off energy is given.", "The remaining notes are on the crystal's structure and ground state.", "In r²SCAN+rVV10, a gap as narrow as this crystal's is often half the real one, or less."]}, "run_times": {"this_property": ["r²SCAN single point, 2 runs (10 atoms): 8 s (32 k-points) and 17 s (120 k-points) on 4 vCPUs (AMD EPYC).", "r²SCAN single point with band energies (10 atoms, 72 k-points, bands at 137 k-points): 15 s on 16 vCPUs (AMD EPYC).", "r²SCAN single point with band energies, 4 runs (10 atoms, 72 k-points): from 12 s (bands at 13 k-points) to 16 s (bands at 15 k-points) on 4 vCPUs (AMD EPYC), summing to 57 s.", "r²SCAN+SOC single point with band energies (10 atoms, 50 k-points, with a search for the band edges over many further k-points): 17 s on 16 vCPUs (AMD EPYC).", "Together these used 14 vCPU-minutes."]}}